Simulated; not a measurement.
{"formula": "Ta2MoPd", "space_group": "P4/mmm", "property": "optical response and colour of a metal", "method": {"name": "r²SCAN", "program": "dft", "known_error": "In our tests on 21 metals, its reflectance near 633 nm missed the measured one by 4 percentage points in the median, but by 19 to 28 in copper, TiN and AuAl₂, and in an earlier test by 38 in VN."}, "notes": ["The spectrum is that of independent particles, without local fields or spin–orbit coupling. The free electrons' damping isn't calculated, but taken as 0.1 eV. The transitions between bands are smeared by 0.1 eV, and their lifetimes, which would smooth peaks and dips, are left out.", "A reflectance is a flat surface's at normal incidence, and the colour is that of its mirror reflection in daylight. They and ε are means over polarisations. The film is free-standing and has that mean ε, and the sunlight is AM1.5G. The sphere is far smaller than the wavelength, and a value for a range is a mean over photon energy.", "The lowest plasmon is taken as the first energy at which ε₁ rises through zero with an ε₂ under 2, or under 5 if that zero is sharp. The strongest peak of energy loss can lie far higher. Over 8 eV ε₁ often grazes zero, so the plasmon can be many eV wide, and another zero could have counted. Its energy hasn't been tested against measurement."], "structure": {"cell": {"a": 3.255, "c": 6.263}, "sites": [["Ta", "2g", 0, 0, 0.2393], ["Mo", "1c", 0.5, 0.5, 0], ["Pd", "1d", 0.5, 0.5, 0.5]], "relaxed_in": "r²SCAN", "starting_structure": "a calculated one from the Alexandria database"}, "values": {"unscreened_plasma_energy_of_free_electrons_eV": 5.37, "least_unscreened_plasma_energy_over_polarisations_eV": 5.08, "polarisation_of_plasmon_and_onset": "along c", "lowest_plasmon_eV": 15.68, "interband_onset_eV": null, "reflectance_percent": {"450 nm": 58, "550 nm": 55, "633 nm": 53, "650 nm": 53}, "permittivity_at_633_nm": {"ε1": 8.6, "ε2": 25}, "interband_ε2": {"0.5 eV": 64, "0.75 eV": 41, "1 eV": 29, "1.25 eV": 23, "1.5 eV": 20, "2 eV": 25, "3 eV": 21, "5 eV": 15}, "colour_CIELAB": {"L*": 79, "a*": -1, "b*": -3, "C*": 3}, "sunlight_absorbed_by_an_opaque_piece_percent": 41, "daylight_through_a_10_nm_film_percent": 16, "width_of_hyperbolic_range_eV": 0.0, "absorption_of_a_small_sphere_in_water_um2_per_um3": {"400 to 700 nm": 9.7, "700 to 1350 nm": 5.3}, "mean_interband_ε2_from_800_to_2500_nm": 33}, "ground_state": {"method": "r²SCAN", "program": "dft", "energy_above_hull_meV_per_atom": 84, "magnetic_order": "none"}, "notes_on_the_results": {"notes": ["The free electrons' plasma energy is 5.37 eV (5.1 across c and 5.9 along c). The plasmon is given for light polarised along c, where the crystal conducts best. That polarisation's ε₁ first rises through zero at 1.33 eV, but with an ε₂ of 18 that is too damped to count as a plasmon. The lowest zero that is sharp, or has little loss, is the plasmon at 15.68 eV.", "Up to 8 eV, the mean ε₂ of the transitions between bands has a local peak of 30 at 2.5 eV. For light polarised along c, the ε₂ of the transitions between bands is already over 1 at 0.3 eV, the lowest energy that is looked at, so no onset is given. A clear window, in which it stays under 1 just above the plasmon, is looked for only where the plasmon lies under 5 eV.", "At 633 nm, depending on the polarisation, it reflects 54% across c and 51% along c, a contrast of 2 points by the unrounded values.", "The absorption of a small sphere of it in water has no strong, clear peak between 0.5 and 5 eV, but rises to 36 μm² per μm³ by 5 eV. The sphere's plasmon needs ε₁ near −3.5 and a small ε₂.", "From 2.85 eV to 3.59 eV, ε₁ is negative for one polarisation and positive for another, and that is the widest of several such stretches. But to count as hyperbolic it has to be larger in size than ε₂ in both, and no such range is 0.05 eV wide. Within that stretch it comes nearest at 3.47 eV, where ε is −1.7 + 15i across c and 2.0 + 18i along c."]}, "run_times": {"this_property": ["r²SCAN single point with independent-particle optics (4 atoms, 968 k-points, 484-point k-mesh for the optics, 71 bands, k·p interpolation between the k-points): 24 s on 4 vCPUs (AMD EPYC)."]}}